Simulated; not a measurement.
{"formula": "CaBi2TaO8", "space_group": "Cmmm", "property": "Bader charges", "method": {"name": "r²SCAN, with Bader's analysis of the density", "program": "our DFT code", "known_error": "In our tests on over 100 crystals, our DFT code's and VASP's mean charges of an element differed by 0.01 e in the median, and by about 0.3 e at most, in perchlorates, where our DFT code's match a calculation with all the electrons."}, "notes": ["A Bader charge is not an oxidation state: in a salt it's usually smaller, and in an alloy it also counts how the atoms share the space.", "Our own script averages the atoms' charges, and gives any maximum of the density on a bond between two like atoms of a non-metal or metalloid to those atoms.", "Electrons between the atoms, as in an electride, count as an atom's unless the density has a maximum there.", "The values leave out spin–orbit coupling."], "caution": "The crystal's structure or ground state is in some doubt; see the notes after the results.", "structure": {"cell": {"a": 6.91, "b": 7.084, "c": 6.778}, "sites": [["Ca", "2a", 0, 0, 0], ["Bi", "4l", 0, 0.5, 0.2516], ["Ta", "2d", 0, 0, 0.5], ["O", "4i", 0, 0.3173, 0], ["O", "4j", 0, 0.2916, 0.5], ["O", "8o", 0.1902, 0, 0.2845]], "relaxed_in": "r²SCAN", "starting_structure": "a calculated one from the Alexandria database"}, "values": {"mean_charges_e": {"Ca": 1.62, "Bi": 2.44, "Ta": 3.02, "O": -1.19}, "mean_basin_volumes_Å3": {"Ca": 11.6, "Bi": 14.3, "Ta": 9.2, "O": 14.6}}, "ground_state": {"method": "r²SCAN", "program": "our DFT code", "energy_above_hull_meV_per_atom": 96, "magnetic_order": "none"}, "notes_on_the_results": {"notes": ["The remaining notes are on the crystal's structure and ground state.", "By the formula's charges, its Bi has a partly filled s shell, so in the real crystal those ions may split into two valences and open a gap. In our tests BaBiO₃, SrBiO₃ and BiO₂ were metals with one Bi site, but had gaps in lower forms with two."]}, "run_times": {"this_property": ["Our DFT code, r²SCAN single point with Bader charges (12 atoms, 500 k-points): 48 s on 4 vCPUs (Intel Xeon)."]}}